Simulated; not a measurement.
{"formula": "Na2CaZrSe4", "space_group": "P2/m", "property": "orbital make-up of the electronic states", "method": {"name": "r²SCAN+rVV10, with Löwdin's projections of the states", "program": "our DFT code", "known_error": "In our tests on 61 crystals, our DFT code and VASP agreed within 0.05 eV on a centre and 1 point on a share nine times in ten, but another choice of orbitals often changes a share by 10 to 60% of itself, and typically moves a centre by 0.1 eV, or by 0.3 for an early metal's d and 0.7 for a metal's p."}, "notes": ["Our DFT code projects the states on free atoms' orbitals, made orthogonal by Löwdin's method, and our own script averages over energy, so counts and shares are approximate.", "A shell's centre is the mean energy of the middle 80% of its filled states, over all its element's atoms, and its marks are the means around their 10% and 90% points. Its count includes its share of the bonds, so a formally empty shell has one too.", "Energies are from the valence-band top, and states are counted down to −17 eV. A shell may have gaps between its marks, so its centre is a mean and needn't be a level. Weight in a distant band can pull a mark far out, and the centre too.", "The shares of the highest filled and the lowest empty state are means over any states that are degenerate with them. Those within 0.3 eV can differ, since a flatter band nearby can outweigh that state.", "The rest of the states lies in shells that aren't named, such as most elements' outer s, or in no orbital, as between the atoms. Most metals' empty p shells aren't projected on, so their neighbours' counts and shares take in part of that weight.", "The empty d shell of Ca is projected on for the shares, and not for the counts.", "The d shell of Ca is wide enough to take in part of the neighbours' states, so its weight in the filled states can be too high.", "These states are calculated without spin–orbit coupling, which would split Se 4p."], "caution": "The crystal's structure or ground state is in some doubt; see the notes after the results.", "values": {"filled_shells": {"Zr 4d": {"electrons_per_atom": 2.6, "centre_eV": null, "lower_mark_eV": null, "upper_mark_eV": -1.5}, "Se 4p": {"electrons_per_atom": 5.0, "centre_eV": -1.99, "lower_mark_eV": -3.4, "upper_mark_eV": -0.7}}, "shares_within_0.3_eV_of_the_valence_band_top_percent": {"Se 4p": 95, "Zr 4d": 2, "Ca 3d": 1, "the rest": 1}, "shares_within_0.3_eV_of_the_conduction_band_bottom_percent": {"Zr 4d": 80, "Se 4p": 10, "Ca 3d": 1, "the rest": 8}, "shares_of_the_highest_filled_state_percent": {"Se 4p": 99, "the rest": 1}, "shares_of_the_lowest_empty_state_percent": {"Zr 4d": 83, "Se 4p": 6, "Ca 3d": 3, "the rest": 9}}, "structure": {"cell": {"a": 7.055, "b": 4.015, "c": 7.195, "beta": 108.29}, "sites": [["Na", "1a", 0, 0, 0], ["Na", "1e", 0.5, 0.5, 0], ["Ca", "1f", 0, 0.5, 0.5], ["Zr", "1g", 0.5, 0, 0.5], ["Se", "2m", 0.2654, 0, 0.7299], ["Se", "2n", 0.2749, 0.5, 0.2745]], "relaxed_in": "r²SCAN+rVV10", "starting_structure": "a calculated one from the Alexandria database"}, "ground_state": {"method": "r²SCAN+rVV10", "program": "our DFT code", "energy_above_hull_meV_per_atom": 26, "magnetic_order": "none"}, "notes_on_the_results": {"notes": ["Part of Zr 4d lies far down, among the s bands, which pull its lower mark down to −8.4 eV, and can pull its centre too, which comes out at −2.90 eV, so neither is given as a value.", "The remaining notes are on the crystal's structure and ground state.", "At its size, the gap in r²SCAN+rVV10 is typically 20 to 40% too narrow, by our tests, and can be under half the real one."]}, "run_times": {"this_property": ["Our DFT code, r²SCAN+rVV10 single point with density of states, 2 runs (8 atoms, 175 k-points, 1,008-point k-mesh for the density of states): 35 to 36 s each on 16 vCPUs (Intel Xeon).", "Of these, the runs added for the analysis of the shells (methods run: r²SCAN+rVV10) used 9.3 vCPU-minutes.", "Of these, the runs added for the analysis of the band edges (methods run: r²SCAN+rVV10) used 9.6 vCPU-minutes.", "A calculation may also rest on runs that weren't added for it."]}}